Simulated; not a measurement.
{"formula": "Pt2ZrIn", "space_group": "Fm-3m", "property": "plasma frequency and Fermi velocity", "method": {"name": "r²SCAN", "program": "The DFT code and BoltzTraP2 26.3.1", "known_error": "In our tests on 28 metals, its plasma frequencies missed the measured ones by 13% in the median and were mostly too high, most of all in the magnets Fe and FeSn, at 1.7 and 2.6 times the measured."}, "notes": ["BoltzTraP2 interpolated the bands from 256 irreducible k-points. The sums over the Fermi surface are at 300 K, without spin–orbit coupling. The plasma frequency is Drude's, unscreened. All electrons are taken to have one mean free path λ, which isn't calculated. Correlations that make electrons heavier are left out."], "structure": {"cell": {"a": 6.614}, "sites": [["Pt", "8c", 0.25, 0.25, 0.25], ["Zr", "4a", 0, 0, 0], ["In", "4b", 0.5, 0.5, 0.5]], "relaxed_in": "r²SCAN", "starting_structure": "a calculated one from the Materials Project"}, "values": {"plasma_frequency_eV": 5.93, "rms_fermi_velocity_1e5_m_per_s": 6.85, "resistivity_times_mean_free_path_1e-16_ohm_m2": 9.85}, "ground_state": {"method": "r²SCAN", "program": "dft", "energy_above_hull_meV_per_atom": 58, "magnetic_order": "none"}, "run_times": {"this_property": ["r²SCAN single point with band energies, 5 runs (4 atoms, 9×9×9 k-mesh): from 6 s (bands at 45 k-points) to 13 s (bands at 320 k-points) on 4 vCPUs (AMD EPYC), summing to 48 s.", "BoltzTraP2, band interpolation and Boltzmann transport, 3 runs (4 atoms, 4 bands): from 11 s (104 irreducible k-points) to 13 s (256 irreducible k-points) on 4 vCPUs (AMD EPYC), summing to 36 s.", "Together these used 5.6 vCPU-minutes."]}}